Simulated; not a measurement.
{"formula": "CdZnTe2", "space_group": "R3m", "property": "electric field gradients and quadrupole couplings", "method": {"name": "r²SCAN+rVV10", "program": "dft", "known_error": "In our tests on 74 crystals, 83 quadrupole couplings of various elements lay typically 10% from the measured ones, and within 25% four times in five, though small ones can be far off."}, "notes": ["The gradients are for atoms at rest. Vzz is the tensor's principal value of largest size. A coupling is the size of eQVzz/h, for the isotope's tabulated quadrupole moment Q (Stone, IAEA, INDC(NDS)-0833, 2021). A site's number counts its element's sites in the structure's order.", "Spin–orbit coupling is left out, which can move the gradients at and beside Te. In our tests it moved some heavy elements' by next to nothing, and Bi's in Bi₂Se₃ by over half.", "The remaining notes are on the crystal's structure and ground state.", "The gap in r²SCAN+rVV10 is typically 20 to 30% too narrow, by our tests.", "With spin–orbit coupling a gap in r²SCAN+rVV10 is usually too narrow, so it needn't be nearer the real one than the gap without."], "values": {"sites": {"Cd": {"Vzz_1e21_V_per_m2": -0.56, "asymmetry": 0.0}, "Zn": {"Vzz_1e21_V_per_m2": -0.48, "asymmetry": 0.0, "Vzz_axis": "along c (towards a neighbouring Te)", "isotope": "67Zn", "quadrupole_coupling_size_MHz": 1.41, "highest_NQR_line_MHz": 0.423}, "Te1": {"Vzz_1e21_V_per_m2": -3.88, "asymmetry": 0.0}, "Te2": {"Vzz_1e21_V_per_m2": 6.5, "asymmetry": 0.0}}}, "structure": {"cell": {"a": 4.446, "c": 21.933}, "sites": [["Cd", "3a", 0, 0, 0], ["Zn", "3a", 0, 0, 0.4977], ["Te", "3a", 0, 0, 0.128], ["Te", "3a", 0, 0, 0.6176]], "relaxed_in": "r²SCAN+rVV10", "starting_structure": "a calculated one from the Alexandria database"}, "ground_state": {"method": "r²SCAN+rVV10", "program": "dft", "energy_above_hull_meV_per_atom": 21, "magnetic_order": "none"}, "notes_on_the_results": {"notes": ["The remaining notes are on the crystal's structure and ground state.", "Another structure of this formula, one from the Materials Project in space group I-42d, lies 18 meV per atom below the crystal."]}, "run_times": {"this_property": ["r²SCAN+rVV10 single point with electric field gradients (4 atoms, 338 k-points): 12 s on 4 vCPUs (AMD EPYC)."]}}